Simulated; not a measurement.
{"formula": "LiBi", "space_group": "P4/mmm", "property": "plasma frequency and Fermi velocity", "method": {"name": "r²SCAN", "program": "The DFT code and BoltzTraP2 26.3.1", "known_error": "In our tests on 28 metals, its plasma frequencies missed the measured ones by 13% in the median and were mostly too high, most of all in the magnets Fe and FeSn, at 1.7 and 2.6 times the measured."}, "notes": ["BoltzTraP2 interpolated the bands from 936 irreducible k-points. The sums over the Fermi surface are at 300 K, without spin–orbit coupling. The plasma frequency is Drude's, unscreened. All electrons are taken to have one mean free path λ, which isn't calculated. Correlations that make electrons heavier are left out."], "caution": "The crystal's structure or ground state is in some doubt; see the notes after the results.", "values": {"plasma_frequency_eV": 8.72, "rms_fermi_velocity_1e5_m_per_s": 15.0, "resistivity_times_mean_free_path_1e-16_ohm_m2": 10.1, "lowest_plasma_frequency_eV": 5.59, "highest_plasma_frequency_eV": 9.92, "resistivity_times_mean_free_path_along_best_axis_1e-16_ohm_m2": 8.43, "resistivity_times_mean_free_path_along_worst_axis_1e-16_ohm_m2": 17.0}, "structure": {"cell": {"a": 3.33, "c": 4.31}, "sites": [["Li", "1a", 0, 0, 0], ["Bi", "1d", 0.5, 0.5, 0.5]], "relaxed_in": "r²SCAN", "starting_structure": "a calculated one from the Materials Project"}, "ground_state": {"method": "r²SCAN", "program": "dft", "energy_above_hull_meV_per_atom": 17, "magnetic_order": "none"}, "notes_on_the_results": {"notes": ["The plasma frequency is 9.92 eV in the ab plane and 5.59 along c, with a root mean square of 8.72. On their own k-mesh, these sums have 0.31 states per eV and atom at the Fermi level.", "The resistivity times λ is 8.43 × 10⁻¹⁶ Ω m² in the ab plane and 17.0 along c, with a harmonic mean of 10.1.", "The remaining notes are on the crystal's structure and ground state.", "Learned potentials relaxed some other structures of this formula and put them higher, and DFT didn't calculate them, so one may still be lower."]}, "run_times": {"this_property": ["r²SCAN single point with band energies, 5 runs (2 atoms, 864 k-points): from 8 s (bands at 160 k-points) to 12 s (bands at 936 k-points) on 4 vCPUs (AMD EPYC), summing to 46 s.", "BoltzTraP2, band interpolation and Boltzmann transport, 3 runs (2 atoms, 2 bands): from 7 s (160 irreducible k-points) to 12 s (936 irreducible k-points) on 4 vCPUs (Intel Xeon), summing to 27 s.", "Together these used 4.9 vCPU-minutes."]}}